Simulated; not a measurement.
{"formula": "La2FeNi3As4", "space_group": "P-4m2", "property": "magnetic moments under pressure", "method": {"name": "r²SCAN, from cells of slightly less and more volume with the shape and atoms relaxed, at 0 K", "program": "dft", "known_error": "In our tests of r²SCAN on three strongly magnetic metals, the net moment's fall with pressure was within 12% of the measured one in two of them, but three times too small in YFe₂, and in 29 crystals whose d ln m/d ln V was 1 or more, another meta-GGA found no magnetic order in half, and typically differed by a factor of two in the rest."}, "notes": ["The remaining notes are on the crystal's structure and ground state.", "r²SCAN puts the magnetic metals Cr, Fe and Co too low in energy beside many of their compounds, so one that has been made can seem unstable, most of all where that element is among its competing phases.", "r²SCAN can give a metal moments that are too large, or that the real one lacks, and can choose the wrong order."], "values": {"log_moment_slope_with_log_volume": 0.91, "hydrostatic_bulk_modulus_GPa": 115}, "structure": {"cell": {"a": 4.252, "c": 9.567}, "sites": [["La", "2g", 0, 0.5, 0.2543], ["Fe", "1a", 0, 0, 0], ["Ni", "1b", 0.5, 0.5, 0], ["Ni", "2g", 0, 0.5, 0.612], ["As", "1c", 0.5, 0.5, 0.5], ["As", "1d", 0, 0, 0.5], ["As", "2g", 0, 0.5, 0.8692]], "relaxed_in": "r²SCAN", "starting_structure": "a calculated one from the Alexandria database"}, "ground_state": {"method": "r²SCAN", "program": "dft", "energy_above_hull_meV_per_atom": 36, "magnetic_order": "antiferromagnetic"}, "notes_on_the_results": {"notes": ["With 2% less and more volume (steps of 0.02 in ln V), and the shape and atoms relaxed, in the same magnetic order, the pressure changes by +2.40 and −2.19 GPa, which is a bulk modulus of 115 GPa. Each 1% of volume changes a by 0.33% and c by 0.33%.", "The integral of the spin density's size, which is 0.33 μB per atom, changes by −1.87% when squeezed and by +1.76% when stretched, so d ln m/d ln V is 0.91."]}, "run_times": {"this_property": ["r²SCAN relaxation in a fixed cell, 5 runs (20 atoms, 256 k-points, spin-polarised): from 55 s (1 step) to 2.5 min (4 steps) on 16 vCPUs (AMD EPYC), summing to 9.3 min."]}}